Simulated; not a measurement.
{"formula": "SrCaO2", "space_group": "I4_1/amd", "property": "Seebeck coefficient against doping and temperature", "of": {"carriers": "electrons"}, "method": {"name": "Boltzmann equation at a constant relaxation time, on HSE06's bands with spin–orbit coupling, as our own script fitted them to its levels and r²SCAN's", "program": "The DFT code and BoltzTraP2 26.3.1", "known_error": "In our only tests with gaps over 1 eV in r²SCAN, on three oxides and TiCoSb, whose gaps reach 2.2 eV, it fell short of all 14 measured coefficients, typically by a third."}, "notes": ["BoltzTraP2 interpolated the bands from 181 k-points that symmetry leaves distinct, and misses further points near the edges by about 1 meV.", "Each mass is that of one parabolic band with as many electrons and the same conductivity or Seebeck coefficient.", "The values without an axis are for grains of all orientations side by side.", "While one sign of carrier conducts, the coefficient depends on how the relaxation time changes with energy, and not on its length. The second set of values has scattering in proportion to the density of states, which in doped crystals missed measurements by more, nearly always falling short, and sometimes had the wrong sign.", "Doping only moves the Fermi level in the static crystal's bands, which is crude at 10²¹ per cm³. Phonon drag and polarons are left out, and whether the crystal can be so doped or so heated isn't calculated.", "The remaining notes are on the crystal's structure and ground state.", "The gap in r²SCAN is typically 20 to 30% too narrow, by our tests."], "caution": "The crystal's structure or ground state is in some doubt; see the notes after the results.", "values": {"net_doping_per_cm3": [1e+18, 1e+19, 1e+20, 1e+21], "seebeck_coefficient_microvolt_per_K": {"300 K": [-466, -278, -136, -40], "600 K": [-597, -401, -218, -74], "900 K": [-660, -463, -271, -104]}, "seebeck_coefficient_with_scattering_by_density_of_states_microvolt_per_K": {"300 K": [-374, -185, -66, -28], "600 K": [-498, -304, -143, -51], "900 K": [-577, -380, -201, -72]}, "seebeck_coefficient_by_axis_microvolt_per_K": {"a": {"300 K": [-457, -268, -127, -38], "600 K": [-586, -390, -210, -74], "900 K": [-652, -455, -264, -105]}, "c": {"300 K": [-508, -321, -161, -42], "600 K": [-630, -432, -241, -75], "900 K": [-680, -482, -285, -102]}}, "conductivity_over_relaxation_time_1e18_per_ohm_m_s": {"300 K": [0.052, 0.52, 5.1, 50], "600 K": [0.051, 0.51, 5.0, 49], "900 K": [0.05, 0.5, 5.0, 49]}, "conductivity_over_relaxation_time_by_axis_1e18_per_ohm_m_s": {"a": {"300 K": [0.064, 0.63, 5.7, 50], "600 K": [0.057, 0.56, 5.4, 50], "900 K": [0.053, 0.53, 5.2, 49]}, "c": {"300 K": [0.028, 0.3, 3.8, 50], "600 K": [0.038, 0.39, 4.2, 49], "900 K": [0.043, 0.43, 4.4, 47]}}, "fermi_level_above_the_conduction_band_bottom_eV": {"300 K": [-0.07, 0.0, 0.09, 0.32], "600 K": [-0.2, -0.08, 0.06, 0.31], "900 K": [-0.37, -0.19, 0.0, 0.3]}, "conductivity_mass_in_electron_masses": {"300 K": [0.54, 0.54, 0.56, 0.56], "600 K": [0.56, 0.56, 0.56, 0.57], "900 K": [0.57, 0.57, 0.57, 0.58]}, "seebeck_mass_in_electron_masses": {"300 K": [0.81, 0.85, 1.1, 1.3], "600 K": [1.1, 1.1, 1.2, 1.3], "900 K": [1.2, 1.2, 1.2, 1.3]}, "highest_power_factor_over_relaxation_time_1e10_W_per_m_K2_s": {"300 K": 10, "600 K": 31, "900 K": 55}, "doping_at_that_power_factor_per_cm3": {"300 K": 2e+20, "600 K": 4e+20, "900 K": 6e+20}, "seebeck_coefficient_at_that_power_factor_microvolt_per_K": {"300 K": -99, "600 K": -119, "900 K": -136}, "with_a_coefficient_of_at_least_100_microvolt_per_K": {"highest_power_factor_over_relaxation_time_1e10_W_per_m_K2_s": {"300 K": 10}, "doping_at_that_power_factor_per_cm3": {"300 K": 2e+20}, "seebeck_coefficient_at_that_power_factor_microvolt_per_K": {"300 K": -100}}, "gap_of_these_bands_eV": 5.0}, "structure": {"origin_choice": 2, "cell": {"a": 5, "c": 9.926}, "sites": [["Sr", "4a", 0, 0.75, 0.125], ["Ca", "4b", 0, 0.25, 0.375], ["O", "8e", 0, 0.25, 0.1351]], "relaxed_in": "r²SCAN", "starting_structure": "a calculated one from the Alexandria database"}, "ground_state": {"method": "r²SCAN", "program": "dft", "energy_above_hull_meV_per_atom": 35, "magnetic_order": "none"}, "notes_on_the_results": {"notes": ["The bands are r²SCAN's, corrected by a fit to HSE06's own levels at 43 k-points. Near the edges the fit misses a point that is left out of it by about 5 meV, on average.", "The bands have a gap of 5.00 eV, against a gap of 3.94 eV in r²SCAN with spin–orbit coupling.", "Within 0.3 eV of their bottom, the conduction bands have minima at Γ (one valley) and at the zone-boundary point k = (0, 0, 1) (one valley, shared by 2 bands, 0.07 eV higher). Here k is in the reciprocal axes of the conventional cell. Valleys with a barrier of under 15 meV between them count as one.", "The highest power factor is sought among the dopings of 10¹⁷ to 10²¹ per cm³ that give the coefficient the carriers' own sign, and leave the Fermi level within 0.5 eV of the gap. At 300 K its coefficient is under 100 μV/K in size, so the carriers' own conduction of heat would leave a poor thermoelectric.", "The remaining notes are on the crystal's structure and ground state.", "Another structure of this formula, one from Alexandria in space group R-3m, lies 6 meV per atom below the crystal."]}, "run_times": {"this_property": ["r²SCAN+SOC single point with band energies, 3 runs (8 atoms, 75 k-points): from 7 s (bands at 33 k-points) to 17 s (bands at 132 k-points) on 16 vCPUs (AMD EPYC), summing to 38 s.", "r²SCAN+SOC single point with band energies (8 atoms, 75 k-points, bands at 12 k-points): 12 s on 4 vCPUs (AMD EPYC).", "Gaussian-process model of a hybrid's correction to the bands, 3 runs: 1 to 2 s each on 4 vCPUs (AMD EPYC), summing to 5 s.", "HSE06+SOC single point with band energies, 2 runs (8 atoms, 75 k-points, light settings): 39 s (bands at 18 k-points) and 48 s (bands at 13 k-points) on 16 vCPUs (AMD EPYC).", "BoltzTraP2, band interpolation and Boltzmann transport (8 atoms, 15 bands, 181 irreducible k-points): 9 s on 4 vCPUs (AMD EPYC).", "BoltzTraP2, band interpolation and search for valleys (8 atoms, 15 bands, 181 irreducible k-points): 4 s on 4 vCPUs (AMD EPYC).", "Together these used 35 vCPU-minutes."]}}